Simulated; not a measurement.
{"formula": "Na2Ag2CdBr6", "space_group": "C2/m", "property": "band gap", "method": {"name": "HSE06, without phonons or spin–orbit coupling, but for the values that name the coupling", "program": "dft", "known_error": "In our tests on 80 compounds of Cu or Ag, HSE06 missed the measured gap by 0.35 eV on average, and was usually too narrow."}, "notes": ["HSE06's band edges were sought on its k-mesh, at points where the ground state's bands lie at or near their edges, and where its own levels pointed to a narrower gap. So a place that symmetry doesn't fix is usually taken from those bands, and is only rough.", "Coordinates of k are in the reciprocal axes of the conventional cell."], "values": {"band_gap_eV": 3.2, "gap_type": "indirect", "valence_top_at": "near k = (0.44, 0, 0.31)", "conduction_bottom_at": "Γ", "least_direct_gap_eV": 3.43, "least_direct_gap_at": "Γ", "band_gap_with_spin_orbit_eV": 3.17}, "structure": {"cell": {"a": 7.133, "b": 12.305, "c": 6.943, "beta": 109.45}, "sites": [["Na", "4g", 0, 0.3328, 0], ["Ag", "4h", 0, 0.171, 0.5], ["Cd", "2a", 0, 0, 0], ["Br", "4i", 0.2347, 0, 0.759], ["Br", "8j", 0.2402, 0.1621, 0.2528]], "relaxed_in": "r²SCAN+rVV10", "starting_structure": "a calculated one from the Alexandria database"}, "ground_state": {"method": "r²SCAN+rVV10", "program": "dft", "energy_above_hull_meV_per_atom": 21, "band_gap_eV": 2.44, "magnetic_order": "none"}, "notes_on_the_results": {"notes": ["The gap with spin–orbit coupling is HSE06's, less the 0.03 eV that the coupling takes from the gap in r²SCAN on this structure."]}, "run_times": {"this_property": ["HSE06 single point with band energies (11 atoms, 36 k-points, bands at 5 k-points): 36 s on 16 vCPUs (Intel Xeon).", "r²SCAN single point, 2 runs (11 atoms): 8 s (135 k-points) and 18 s (36 k-points) on 4 vCPUs.", "r²SCAN single point with band energies (11 atoms, 36 k-points, bands at 65 k-points): 12 s on 16 vCPUs (Intel Xeon).", "r²SCAN single point with band energies (11 atoms, 36 k-points, bands at 32 k-points): 19 s on 4 vCPUs (Intel Xeon).", "r²SCAN+SOC single point with band energies (11 atoms, 36 k-points, with a search for the band edges over many further k-points): 10 s on 16 vCPUs (AMD EPYC).", "Together these used 18 vCPU-minutes.", "Of these, the runs added for a study of the band edges with spin–orbit coupling (methods run: r²SCAN, r²SCAN+SOC) used 8.9 vCPU-minutes.", "A calculation may also rest on runs that weren't added for it."]}}